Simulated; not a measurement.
{"formula": "Mn2HfS4", "space_group": "P4_122", "property": "effective masses", "method": {"name": "r²SCAN without spin–orbit coupling or phonons, as the bare bands' conductivity masses, averaged over each edge's carriers at 300 K", "program": "The DFT code and BoltzTraP2 26.3.1", "known_error": "We have no test on magnets, whose masses depend strongly on the functional."}, "notes": ["A carrier's mass is the harmonic mean over directions.", "The distance to the next band is the least at one k-point, among the states within 0.1 eV of the edge.", "A density-of-states mass is that of one band with both spins which would hold as many carriers.", "The moments are held in their order, which a real crystal may have lost at 300 K. Another order, even of nearly the same energy, can halve or double a heavy mass.", "The remaining notes are on the crystal's structure and ground state.", "r²SCAN can choose the wrong magnetic order, or give one to a crystal that really has none."], "caution": "Some of these results are doubtful; see the notes after them.", "structure": {"cell": {"a": 7.448, "c": 10.478}, "sites": [["Mn", "4a", 0, 0.2459, 0], ["Mn", "4c", 0.2496, 0.2496, 0.375], ["Hf", "4b", 0.5, 0.2361, 0], ["S", "8d", 0.0125, 0.2509, 0.7547], ["S", "8d", 0.2551, 0.4858, 0.9926]], "relaxed_in": "r²SCAN", "starting_structure": "a calculated one from the Alexandria database"}, "values": {"electron_mass_mₑ": 0.41, "electron_masses_by_direction_mₑ": {"in the ab plane": 0.42, "along c": 0.38}, "electron_density_of_states_mass_mₑ": 0.24, "effective_density_of_conduction_states_at_300_K_per_cm3": 2.9e+18, "conduction_bottom_at": "Γ", "distance_to_the_next_conduction_band_of_its_spin_eV": 0.52, "distance_to_the_conduction_bottom_of_the_other_spin_eV": 0.52, "hole_mass_mₑ": 1.1, "hole_masses_by_direction_mₑ": {"in the ab plane": 0.81, "along c": 3.3}, "hole_density_of_states_mass_mₑ": 0.73, "effective_density_of_valence_states_at_300_K_per_cm3": 1.6e+19, "valence_top_at": "Γ", "distance_to_the_next_valence_band_of_its_spin_eV": 0.0, "distance_to_the_valence_top_of_the_other_spin_eV": 0.42}, "ground_state": {"method": "r²SCAN", "program": "dft", "energy_above_hull_meV_per_atom": 20, "magnetic_order": "ferrimagnetic"}, "notes_on_the_results": {"notes": ["The gap of these bands, 0.54 eV, is well under HSE06's, 1.39, so their edges may be other states than the real ones, or have other shapes.", "The real crystal may be a metal, without these band edges.", "The remaining notes are on the crystal's structure and ground state.", "Without a U, the gap in r²SCAN of a compound with moments on an open d shell can be several times too narrow."]}, "run_times": {"this_property": ["r²SCAN single point with band energies, 6 runs (28 atoms, 64 k-points, spin-polarised): from 22 s (bands at 18 k-points) to 11 min (bands at 320 k-points) on 16 vCPUs, summing to 29 min.", "BoltzTraP2, band interpolation and Boltzmann transport (28 atoms, 9 bands, 168 irreducible k-points): 4 s on 4 vCPUs (AMD EPYC).", "Together these used 7.7 vCPU-hours."]}}